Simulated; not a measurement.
{"formula": "TaNbSi2Sb2", "space_group": "P4mm", "property": "Bader charges", "method": {"name": "r²SCAN, with Bader's analysis of the density", "program": "our DFT code", "known_error": "In our tests on over 100 crystals, our DFT code's and VASP's mean charges of an element differed by 0.01 e in the median, and by about 0.3 e at most, in perchlorates, where our DFT code's match a calculation with all the electrons."}, "notes": ["A Bader charge is not an oxidation state: in a salt it's usually smaller, and in an alloy it also counts how the atoms share the space.", "Our own script averages the atoms' charges, and gives any maximum of the density on a bond between two like atoms of a non-metal or metalloid to those atoms.", "Electrons between the atoms, as in an electride, count as an atom's unless the density has a maximum there.", "The values leave out spin–orbit coupling."], "values": {"mean_charges_e": {"Ta": 0.97, "Nb": 0.91, "Si": -0.42, "Sb": -0.52}, "mean_basin_volumes_Å3": {"Ta": 15.1, "Nb": 14.8, "Si": 16.4, "Sb": 23.4}}, "structure": {"cell": {"a": 3.656, "c": 8.186}, "sites": [["Ta", "1a", 0, 0, 0], ["Nb", "1b", 0.5, 0.5, 0.4776], ["Si", "2c", 0.5, 0, 0.2377], ["Sb", "1a", 0, 0, 0.6217], ["Sb", "1b", 0.5, 0.5, 0.8553]], "relaxed_in": "r²SCAN", "starting_structure": "a calculated one from the Open Quantum Materials Database"}, "ground_state": {"method": "r²SCAN", "program": "our DFT code", "energy_above_hull_meV_per_atom": 33, "magnetic_order": "none"}, "run_times": {"this_property": ["Our DFT code, r²SCAN single point with Bader charges (6 atoms, 768 k-points): 45 s on 4 vCPUs (Intel Xeon)."]}}